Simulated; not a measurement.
{"formula": "Ni2MnIn", "space_group": "Fm-3m", "property": "relaxed structure and formation energy", "method": {"name": "r²SCAN", "program": "dft", "known_error": "On magnetic metals in our tests, it missed measured formation enthalpies by 0.08 eV per atom and volumes by 2% on average. Its competing phases and elements may have used one too. Put on one zero, their energies agreed within 0.13 meV per atom in nine of ten, but about one magnetic run in fifty ended in another state."}, "notes": ["A learned potential took the relaxation's first steps, and DFT finished it. No distortion of lower symmetry was looked for, except any that an order of spins or orbitals brings, so the crystal may be unstable against one.", "The hull is built from a list of measured and predicted phases of these elements, in the same method. Most of those were relaxed by a learned potential and then loosely by DFT, which in a few left the potential's cell as it was.", "In our tests the cohesive energies of 22 transition metals missed by 0.4 eV per atom on average, and a compound carries its elements' errors in proportion.", "The states at the Fermi level are averaged over about 0.1 eV.", "r²SCAN can give a metal moments that are too large, or that the real one lacks, and can choose the wrong order."], "caution": "Some of these results are doubtful; see the notes after them.", "values": {"formation_energy_eV_per_atom": -0.208, "energy_above_hull_meV_per_atom": 49, "cohesive_energy_eV_per_atom": 3.94, "band_gap_eV": 0.0, "states_at_fermi_level_per_eV_per_atom": 0.83, "unenhanced_sommerfeld_coefficient_mJ_per_K2_per_mol_of_atoms": 1.95, "density_g_per_cm3": 8.71, "volume_Å3_per_atom": 13.68, "magnetic_order": "ferromagnetic", "kind_of_order_is_decided_in_this_method": true, "net_moment_μB_per_formula_unit": 4.84, "dimensions_of_bonding": 3, "is_polar": false, "nearest_neighbours_Å": {"Ni–In": 2.61, "Ni–Mn": 2.61}, "neighbours": {"Ni": "4 In at 2.61 Å, 4 Mn at 2.61 Å and 6 Ni at 3.01 Å", "Mn": "8 Ni at 2.61 Å and 6 In at 3.01 Å", "In": "8 Ni at 2.61 Å and 6 Mn at 3.01 Å"}, "lowest_mixture_of_other_formulas": [{"formula": "NiIn", "space_group": "P6/mmm", "share_of_atoms": 0.5, "formation_energy_eV_per_atom": -0.222, "structure_is_from": "the Materials Project"}, {"formula": "MnNi", "space_group": "Pm-3m", "share_of_atoms": 0.5, "formation_energy_eV_per_atom": -0.292, "structure_is_from": "the Materials Project"}], "energy_above_that_mixture_meV_per_atom": 49}, "measured": ["Measured at an unlisted temperature: a = 6.075 Å (Buschow et al., Journal of Magnetism and Magnetic Materials 38, 1, 1983; COD 1537968). The relaxed volume is 2.4% smaller.", "The measured enthalpy of formation is −0.254 ± 0.021 eV per atom, by direct reaction calorimetry, taken here to be of the form with space group Fm-3m (Yin et al., Journal of Alloys and Compounds, 2015).", "The measured magnetic order of its Mn atoms is ferromagnetic, down to 5 K, by SQUID magnetometry, on a polycrystal (Priolkar et al., arXiv:1104.0297, 2011).", "The measured net moment is 4.4 μB per formula unit (quoted by Sakon et al., Materials, 2020).", "The measured Curie temperature of its Mn atoms is about 315 K (quoted by Bhobe et al., arXiv:0810.1850, 2008).", "The measured Weiss temperature is 319 K (quoted by Kanomata et al., Metals, 2025).", "A measured enthalpy of formation is usually for about 298 K, and from the elements in their standard states. It includes zero-point motion and the heat that the compound and its elements take up from 0 K, which a calculated formation energy leaves out.", "A real order can be non-collinear, or repeat over a longer distance than any of the few arrangements that are calculated.", "A measured moment includes the orbital part, which a calculation without spin–orbit coupling leaves out.", "Measured: formation enthalpy -97.99 kJ/mol, or -0.2539 eV/atom (298 K, direct reaction calorimetry).", "Measured: formation enthalpy -97.99 kJ/mol (298 K, direct reaction calorimetry).", "Measured: saturation moment per atom 1.1 μB.", "Measured: saturation moment per atom 1.1 μB (powder, ground-state spontaneous magnetisation).", "Measured: volume 13.96 Å³/atom (diffraction).", "Measured: volume 14.01 Å³/atom (diffraction)."], "structure": {"cell": {"a": 6.027}, "sites": [["Ni", "8c", 0.25, 0.25, 0.25], ["Mn", "4a", 0, 0, 0], ["In", "4b", 0.5, 0.5, 0.5]], "relaxed_in": "r²SCAN", "before_relaxation": {"source": "a measured one from the Crystallography Open Database", "space_group": "Fm-3m", "cell": {"a": 6.075}, "sites": [["Ni", "8c", 0.25, 0.25, 0.25], ["Mn", "4a", 0, 0, 0], ["In", "4b", 0.5, 0.5, 0.5]]}}, "notes_on_the_results": {"notes": ["In a separate calculation of its elastic constants at 0 K, a strain lowered the structure's energy, so it came out mechanically unstable. These values are for it undistorted.", "The formation energy is relative to ferromagnetic fcc Ni, antiferromagnetic δ-Mn (lower in r²SCAN than its usual form) and tetragonal In.", "Another structure of this formula, one built by analogy with a form of Ni₂MnGa, in space group I4/mmm, lies 5 meV per atom below the crystal. That structure has a formation energy of −0.213 eV per atom and 13.7 Å³ per atom, and is listed with 4 atoms in its primitive cell. On its own mesh of k-points, that structure's gap is zero in r²SCAN.", "The relaxed crystal is itself among the listed phases, one from the Materials Project, and the Materials Project or the COD lists a sample in its space group."]}, "run_times": {"relaxation_and_ground_state": ["r²SCAN single point, 6 runs (spin-polarised): from 5 s (4 atoms, 6×6×6 k-mesh) to 17 s (8 atoms, 864 k-points) on 4 vCPUs (AMD EPYC), summing to 58 s.", "r²SCAN single point, 2 runs (16 atoms, 256 k-points, spin-polarised, light settings): 11 s each on 16 vCPUs (AMD EPYC).", "r²SCAN relaxation (4 atoms, 9×9×9 k-mesh, spin-polarised, 4 steps): 8 s on 4 vCPUs (AMD EPYC).", "r²SCAN relaxation, 2 runs (spin-polarised): 7 s (8 atoms, 392 k-points, 5 steps) and 11 s (4 atoms, 16×16×16 k-mesh, 4 steps) on 16 vCPUs.", "r²SCAN single point (4 atoms, 9×9×9 k-mesh, spin-polarised, light settings): 9 s on 4 vCPUs (AMD EPYC).", "r²SCAN single point with band energies (4 atoms, 16×16×16 k-mesh, bands at 145 k-points, spin-polarised): 17 s on 4 vCPUs (Intel Xeon).", "Together these used 17 vCPU-minutes."]}}